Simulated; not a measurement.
{"subject": "Diffusion of one Fe adatom on Pd(111)", "series": ["Adatoms on Pd(111), in which the adatom changes", "Fe adatoms on metals' close-packed faces, in which the substrate's metal changes"], "substrate": "The cell has Pd₆₄ and one adatom, in 10.96 × 10.96 Å at 60°, and is 22.1 Å high. It was cut from the fcc crystal (a = 3.875 Å in PBEsol), with close-packed rows along x, and its lowest 32 atoms are held. The clean slab was relaxed in each semilocal method, also from one random shake, which found nothing lower by over 0.02 eV. No other reconstruction was tried, whatever the real face does.", "method": {"PBEsol": "Plane-wave PAW in the DFT code, with a cutoff of 420 eV (the middle of a smooth one), 3 × 3 k-points centred on Γ, Gaussian smearing of 0.15 eV extrapolated to zero, and a dipole correction. Spin is collinear, with a free moment. Each site and saddle is converged to 0.03 eV/Å on DFT's own forces, and each saddle's DFT curvature along its path is negative or nearly zero, unless a doubt says otherwise. Forces had an SCF tolerance of 1e-6 eV an atom, which is looser than the default. Each energy had the default, and the program's search for lower electronic states. In a magnetic slab that search keeps the order of the slab's moments.", "r²SCAN+rVV10": "Converged in the same way at its own lattice constant (+0.4%), with a cutoff of 510 eV. Its points began at PBEsol's, and it had no search of its own for other sites or paths.", "RPBE": "Converged in the same way at its own lattice constant (+2.7%), with a cutoff of 420 eV. Its points began at PBEsol's, and it had no search of its own for other sites or paths.", "search": "The learned potential PET-OMat-S v1.0.0, corrected to this case's 10 PBEsol points, proposed the structures. From 6 unlike places it found 2 sites and traced 2 paths between sites, and 4 exchanges with one surface atom, of which DFT followed the lowest if it came within about 0.6 eV of the hops. Every energy here is DFT's, but which sites a saddle joins, and the stability of each point in other directions, rest on that corrected potential. An exchange that DFT didn't follow can still end far below the adatom's lowest site.", "left_out": "The energies have no zero-point or thermal part, and no spin–orbit coupling. The cell is neutral, and the surface has no defects but those named."}, "known_errors": ["Against 87 measured barriers on flat faces, mostly of metals, r²SCAN+rVV10's median error is 26% (0.08 eV), more often too high than too low, which misses our mark of 20%. Between cases that share an adatom or a substrate and differ by over 0.1 eV, it has the right order in 169 of 186 pairs, with a mean error of 47% of the mean difference. The measurements have errors too, and those of different laboratories sometimes differ severalfold. On the 67 that all three have, the median errors are 25% in r²SCAN+rVV10, 26% in PBEsol and 19% in RPBE.", "Against 26 measured adsorption energies of metal atoms, nearly all on metals, r²SCAN+rVV10's median error is 26% (0.53 eV; always guessing the measured median gives 15%), and it binds too strongly in 21. That misses our mark of 10%.", "A harder search from other starts, begun on another potential, was made for 24 random cases of this sort. It changed none of 31 barriers by over 0.03 eV, and 2 more had a value in only one of the searches. Rearranged structures are only met by chance, and it met one over 0.1 eV below the usual search's lowest in 1 of those cases. In one its lowest site was 1.6 eV (20%) higher.", "In 15 random cases on flat metals, two more layers with a finer k-mesh and more vacuum changed barriers by a mean of 0.01 eV (2% of their mean size) and at most 0.03 eV, and adsorption energies by a mean of 0.04 eV (1% or less of their mean size) and at most 0.14 eV. In 1 case the larger cell gave no barrier. In one more the two cells' lowest sites were unlike structures, 2.8 eV apart.", "In 11 random cases on flat metals, a wider cell changed barriers by a mean of 0.01 eV (3% of their mean size) and at most 0.07 eV, and adsorption energies by a mean of 0.04 eV (1% of their mean size) and at most 0.11 eV. In one more the two cells' lowest sites were unlike structures, 1.1 eV apart."], "meanings": "An adsorption energy is from the clean slab and the free atom, and is negative where the atom binds. A barrier for hopping is the highest saddle on the lowest route that was found from the adatom's lowest site to a copy of it, less that site's energy. A structure counts as rearranged, and not as a site, if an atom of the slab has left its place, or if the adatom lies over 2 Å below where it would touch the slab from above (by covalent radii).", "doubts": ["Some of these results are doubtful; see the notes after them."], "energies_eV": {"barrier for hopping, in the easiest direction": {"PBEsol": 0.165, "r²SCAN+rVV10": 0.141, "RPBE": 0.134}, "adsorption energy": {"PBEsol": -4.646, "r²SCAN+rVV10": -4.224, "RPBE": -3.506}}, "agreement_between_methods": ["The barrier for hopping spans 0.031 eV among these 3 methods, or 21% of their mean size.", "The adsorption energy spans 1.140 eV among these 3 methods, or 28% of their mean size.", "They agree on the sign of each energy that more than one of them gives."], "rates_per_second": {"about": "At 25, 100, 250 and 400 °C, for crossing one copy of that saddle from the site that its barrier counts from, by transition-state theory with no tunnelling or recrossing. Every method takes PBEsol's prefactors, which treat the adatom alone, on a held slab, as a quantum harmonic oscillator. The prefactors haven't been checked against measurements, and an error of 0.1 eV in a barrier changes a rate 49-fold at 25 °C and 5.6-fold at 400 °C.", "hopping, in the easiest direction": {"prefactor": "3.2e12, 3.2e12, 3.2e12, 3.2e12 (from vibrations of 4.3, 4.3 and 7.1 THz at the site, and 5.7 and 7.1 THz across the saddle)", "note": "The barrier is under 3 kT from 250 °C in RPBE, and from 400 °C in PBEsol and r²SCAN+rVV10. The motion is then no longer by separate hops, and the rate is only a scale.", "PBEsol": "5.2e9, 1.9e10, 8.3e10, 1.9e11", "r²SCAN+rVV10": "1.3e10, 4.0e10, 1.4e11, 2.8e11", "RPBE": "1.7e10, 5.0e10, 1.6e11, 3.2e11", "fastest_over_slowest": "3.3, 2.6, 2, 1.7"}}, "routes_in_PBEsol": {"barrier for hopping, in the easiest direction": "Routes of this height span the whole plane. On the corrected potential one of them has 2 moves, of 1.6 and 1.6 Å, and advances by (1.4, -2.4) Å."}, "sites_and_saddles_in_PBEsol": {"lowest site": {"place": "an hcp hollow (above an atom of the second layer)", "nearest_neighbours_A": "3 Pd at 2.34", "height_over_the_clean_slab's_outermost_atom_A": 1.66, "most_displaced_atom_of_the_slab": "Pd, by 0.09 Å", "adatom's_Bader_charge_e": 0.61, "adatom's_Hirshfeld_moment_muB": 3.59, "cell's_moment_muB": 13.27, "change_in_the_work_function_eV": -0.54, "atoms_around_the_adatom_A": "Fe 0.00 0.00 0.00; Pd 0.00 -1.67 -1.63; Pd -1.45 0.84 -1.63; Pd 1.45 0.84 -1.63; Pd 2.74 -1.58 -1.63; Pd -2.74 -1.58 -1.63; Pd 0.00 3.17 -1.63; Pd 0.00 0.00 -3.86"}, "saddle of the hop": {"energy_over_the_lowest_site_eV": 0.165, "place": "a bridge", "nearest_neighbours_A": "2 Pd at 2.28, 1 Pd at 2.70", "height_over_the_clean_slab's_outermost_atom_A": 1.64, "most_displaced_atom_of_the_slab": "Pd, by 0.17 Å", "adatom's_Bader_charge_e": 0.6, "adatom's_Hirshfeld_moment_muB": 3.58, "cell's_moment_muB": 11.68, "change_in_the_work_function_eV": -0.53, "adatom's_rough_share_of_the_motion_along_the_path": 0.94, "atoms_around_the_adatom_A": "Fe 0.00 0.00 0.00; Pd 0.72 1.36 -1.68; Pd -0.82 -1.30 -1.68; Pd 1.94 -1.12 -1.51; Pd -2.04 1.18 -1.52; Pd -0.74 0.43 -3.85; Pd 3.40 1.23 -1.63; Pd 0.64 -3.56 -1.63; Pd -0.74 3.62 -1.63; Pd -3.51 -1.17 -1.63"}, "other site 1": {"energy_over_the_lowest_site_eV": 0.048, "place": "an fcc hollow (above no atom of the second layer)", "nearest_neighbours_A": "3 Pd at 2.34", "height_over_the_clean_slab's_outermost_atom_A": 1.68, "most_displaced_atom_of_the_slab": "Pd, by 0.10 Å", "adatom's_Bader_charge_e": 0.61, "adatom's_Hirshfeld_moment_muB": 3.57, "cell's_moment_muB": 11.39, "change_in_the_work_function_eV": -0.54, "atoms_around_the_adatom_A": "Fe 0.00 0.00 0.00; Pd 1.45 -0.84 -1.63; Pd 0.00 1.67 -1.64; Pd -1.45 -0.84 -1.64; Pd -2.74 1.58 -1.65; Pd 2.74 1.58 -1.65; Pd 0.00 -3.17 -1.65"}}, "clean_surface": {"work_function_eV": {"PBEsol": 5.4, "r²SCAN+rVV10": 5.29, "RPBE": 5.04}, "top_layer's_d_band_centre_from_the_Fermi_level_eV": {"PBEsol": {"Pd": -1.79}}, "largest_Hirshfeld_moment_of_an_atom_muB": {"PBEsol": 0.0, "r²SCAN+rVV10": 0.5, "RPBE": 0.41}}, "free_atom": {"moment_muB": {"PBEsol": 4.0, "r²SCAN+rVV10": 4.0, "RPBE": 4.0}}, "notes_on_the_results": {"doubts": ["The clean slab is magnetic in r²SCAN+rVV10 (up to 0.50 μB on an atom) and RPBE (up to 0.41 μB on an atom), but not in PBEsol. That magnetism may be an error of the functional, which its values then carry."]}, "run_times": ["r²SCAN+rVV10 relaxation of a bulk metal in the DFT code (1 atoms): 9 s on 8 vCPUs (AMD EPYC).", "r²SCAN+rVV10 relaxation of a clean slab (64 atoms): 696 s on 16 vCPUs (AMD EPYC).", "PBEsol relaxation of a bulk metal in the DFT code (1 atoms): 7 s on 8 vCPUs (AMD EPYC).", "PBEsol relaxation of a clean slab, 2 runs (64 atoms): 76 to 222 s each on 16 vCPUs (AMD EPYC).", "search for sites and paths on the learned potential PET-OMat-S v1.0.0 (65 atoms): 129 s on 8 vCPUs (AMD EPYC).", "PBEsol single points that steer the search in the DFT code, 2 runs (65 atoms): 16 s each on one H100.", "search for sites and paths on the learned potential PET-OMat-S v1.0.0, corrected to the DFT points so far, 2 runs (65 atoms): 69 to 159 s each on 8 vCPUs (AMD EPYC, Intel Xeon).", "PBEsol points that settle a minimum, and its search for lower states, in the DFT code, 2 runs (65 atoms): 26 to 27 s each on one H100.", "PBEsol points that settle a saddle, and its search for lower states, in the DFT code (65 atoms): 34 s on one H100.", "PBEsol single point of a clean slab, with the search for lower states, in the DFT code (64 atoms): 229 s on 16 vCPUs (AMD EPYC).", "PBEsol states of a free atom in the DFT code (1 atoms): 20 s on 8 vCPUs (AMD EPYC).", "PBEsol single points for the adatom's vibrations in the DFT code, 2 runs (65 atoms): 30 s each on one H100.", "r²SCAN+rVV10 single point of a clean slab, with the search for lower states, in the DFT code (64 atoms): 291 s on 16 vCPUs (AMD EPYC).", "r²SCAN+rVV10 states of a free atom in the DFT code (1 atoms): 74 s on 8 vCPUs (AMD EPYC).", "r²SCAN+rVV10 points that settle a minimum, and its search for lower states, in the DFT code, 2 runs (65 atoms): 35 to 36 s each on one H100.", "r²SCAN+rVV10 points that settle a saddle, and its search for lower states, in the DFT code (65 atoms): 41 s on one H100.", "RPBE relaxation of a bulk metal in the DFT code (1 atoms): 12 s on 8 vCPUs (AMD EPYC).", "RPBE relaxation of a clean slab, 2 runs (64 atoms): 30 to 203 s each on 16 vCPUs (AMD EPYC).", "RPBE single point of a clean slab, with the search for lower states, in the DFT code (64 atoms): 193 s on 16 vCPUs (AMD EPYC).", "RPBE states of a free atom in the DFT code (1 atoms): 76 s on 8 vCPUs (AMD EPYC).", "RPBE points that settle a minimum, and its search for lower states, in the DFT code, 2 runs (65 atoms): 29 s each on one H100.", "RPBE points that settle a saddle, and its search for lower states, in the DFT code (65 atoms): 46 s on one H100."]}